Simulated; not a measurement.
{"formula": "MnFeGe", "space_group": "P6_3/mmc", "property": "magnetocrystalline anisotropy and orbital moments", "method": {"name": "r²SCAN with spin–orbit coupling, in the projected form, by second variation, summed by tetrahedra", "program": "dft", "known_error": "On 20 ferromagnetic metals in our tests, given their measured structures and orders, it had the measured easy direction for 16 and the anisotropy constant within a factor of two for 10, but another order can reverse its sign. r²SCAN has no unique form for spins that can tilt. On 60 random magnets with small cells, in the DFT code but with smearing, older PAW data and coarser k-meshes, the spin–orbit part in its multicollinear form, which we trust less, differed from the projected form's by a median of 21%, and had the other sign for 6. In the projected form, second variation came within 10% of self-consistent runs for 56 of the 58 of those that had both."}, "notes": ["The anisotropy field is 2K/M, the magnetic hardness is √(K/μ₀M²), and the bound on the energy product is for a coercivity as large as that field.", "The anisotropy is for 0 K, and includes the dipolar energy. We haven't tested the orbital moments against measurements.", "The remaining notes are on the crystal's structure and ground state.", "A crystal with this formula and space group has been made, but this one began from another, predicted structure, and needn't have the same arrangement of atoms.", "r²SCAN puts the magnetic metals Cr, Fe and Co too low in energy beside many of their compounds, so one that has been made can seem unstable, most of all where that element is among its competing phases.", "r²SCAN can give a metal moments that are too large, or that the real one lacks, and can choose the wrong order.", "r²SCAN's large moments on Mn made several metals' volumes over 5% too large in our tests."], "caution": "The crystal's structure or ground state is in some doubt; see the notes after the results.", "values": {"anisotropy_constant_MJ_per_m3": 0.7, "anisotropy_energy_meV_per_magnetic_atom": 0.086, "easy_axis": "c", "direction_is_clear_of_the_k_point_error": true, "anisotropy_field_T": 1.0, "magnetic_hardness_parameter": 0.55, "bound_on_the_energy_product_kJ_per_m3": 571, "spin_magnetisation_T": 1.69, "orbital_moments_μB": {"spins along c": {"Mn": 0.028, "Fe": 0.061}, "spins along a": {"Mn": 0.024, "Fe": 0.052}}}, "structure": {"cell": {"a": 4.238, "c": 5.076}, "sites": [["Mn", "2c", "1/3", "2/3", 0.25], ["Fe", "2a", 0, 0, 0], ["Ge", "2d", "1/3", "2/3", 0.75]], "relaxed_in": "r²SCAN", "starting_structure": "a calculated one from the Open Quantum Materials Database"}, "ground_state": {"method": "r²SCAN", "program": "dft", "energy_above_hull_meV_per_atom": 84, "magnetic_order": "ferromagnetic"}, "notes_on_the_results": {"notes": ["Spin–orbit coupling is added to the collinear state by second variation. In r²SCAN the spin moments within atomic spheres are Mn 3.20, Fe 2.66, Ge −0.11 μB. The magnetic atoms are taken to be those of Mn and Fe.", "The easy axis is c. Spins at right angles to it, along a, cost 0.086 meV per magnetic atom more, so K = 0.70 MJ/m³, to within about 0.04 from the k-points and how they are summed.", "In meV per magnetic atom, the energy along a less that along c is made of +0.073 from spin–orbit coupling in second variation with smearing, +0.009 from removing the smearing and +0.004 from the dipolar fields between the atoms (without a sample's shape). Half the change in each element's spin–orbit energy is Mn +0.040, Fe +0.016, Ge +0.015. That splits what two elements cause together equally between them, and would add up to the first part if second order were exact.", "Orbital moments are means over a site's atoms, projected on orthogonalised (Löwdin) atomic orbitals, in second variation, and positive where parallel to the atom's spin.", "The dipolar part is summed over the spin density of the run without spin–orbit coupling. It leaves out each atom's field on itself, taking an atom to be all the points that lie nearest to it.", "In its projected form, r²SCAN sees the spin density only along the direction that is being tested, so a tilt of the spins away from that direction has no exchange field.", "The finest k-mesh has 5,184 points. The directions' energies are summed on it by tetrahedra, which have no smearing but converge more slowly with the k-mesh. The density, the spin and orbital moments and the elements' shares have a Gaussian smearing of 0.1 eV. The PAW data and the cutoff, of 561 eV, are the defaults of the DFT code.", "The remaining notes are on the crystal's structure and ground state.", "The crystal lies 84 meV per atom above another structure of this formula, one built by analogy with a form of MnNiGe, in space group Pnma."]}, "run_times": {"this_property": ["r²SCAN single point (6 atoms, 648 k-points, spin-polarised): 11 s on 4 vCPUs (Intel Xeon).", "NumPy and SciPy, dipolar sum over the spin density: 3 s on 4 vCPUs (Intel Xeon).", "r²SCAN single point with force-theorem magnetic anisotropy, continued from the converged state (6 atoms, 648 k-points, 5,184-point k-mesh for the non-self-consistent bands, spin-polarised): 72 s on 4 vCPUs (Intel Xeon).", "Together these used 5.7 vCPU-minutes."]}}